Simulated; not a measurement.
{"formula": "La5Cu2Bi", "space_group": "I4/mcm", "property": "magnetic ground state among collinear orders", "method": {"name": "r²SCAN", "program": "dft", "known_error": "On metals with no moment on V to Ni or in an f shell in our tests, it told rightly whether a magnet has a net moment or is an antiferromagnet in 4 of 7, gave moments to 7 of 18 that have no magnetic order, and made weak magnets' moments several times too large. Its competing phases and elements may have used any of our builds. Put on one zero, their energies agreed within 0.13 meV per atom in nine of ten, but about one magnetic run in fifty ended in another state."}, "notes": ["The moments are spins alone, and a site's is that within a sphere whose radius is about 0.4 of its atom's shortest bond.", "A label such as La1 counts that element's sites, in the structure's order.", "The values with spin–orbit coupling rest on a further run, with no atom moved and the spins started along c. All the others leave it out.", "The polarisation is averaged over about 0.1 eV."], "caution": "Some of these results are doubtful; see the notes after them.", "values": {"magnetic_order": "ferromagnetic", "kind_of_order_is_decided_in_this_method": true, "net_moment_μB_per_formula_unit": 0.46, "magnetisation_T": 0.022, "site_moments_μB": {"La1": 0.15}, "spin_polarisation_at_fermi_level_percent": 11, "with_spin_orbit": {"sizes_of_spin_moments_μB": {"La": {"from": 0.03, "to": 0.17}}, "net_spin_moment_μB_per_formula_unit": 0.64}, "without_it_on_the_same_k_points": {"sizes_of_spin_moments_μB": {"La": {"from": 0.03, "to": 0.17}}, "net_spin_moment_μB_per_formula_unit": 0.64}, "list_of_orders": [{"order": "parallel spins", "energy_meV_per_magnetic_atom": 0}, {"order": "no moments", "energy_meV_per_magnetic_atom": 13.1}]}, "structure": {"cell": {"a": 8.448, "c": 13.476}, "sites": [["La", "4c", 0, 0, 0], ["La", "16l", 0.1503, 0.6503, 0.1394], ["Cu", "8h", 0.3607, 0.8607, 0], ["Bi", "4a", 0, 0, 0.25]], "relaxed_in": "r²SCAN", "starting_structure": "a calculated one from the Alexandria database"}, "ground_state": {"method": "r²SCAN", "program": "dft", "energy_above_hull_meV_per_atom": 42}, "notes_on_the_results": {"notes": ["By their coarse meshes of k-points, the list's energies can be several meV off.", "DFT often gives a metal weak moments that the real one lacks, so this one's may not be real.", "This is the lowest state found from seven collinear starts. The list's distances and energies, per magnetic atom, are from rougher runs with fewer k-points, on the structure relaxed from parallel spins. With the two compared states relaxed and with the full k-points, the best other state lies 4.5 meV per magnetic atom higher. The atoms that count as magnetic here are 1/5 of the La.", "Its states at the Fermi level have no value with spin–orbit coupling, since the ground state and the further runs with it and without it don't all have the same net moment, which may or may not be the coupling's doing."]}}